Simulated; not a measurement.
{"formula": "CsAgB2Cl8", "space_group": "P-3", "property": "orbital make-up of the electronic states", "method": {"name": "r²SCAN+rVV10, with Löwdin's projections of the states", "program": "our DFT code", "known_error": "In our tests on 61 crystals, our DFT code and VASP agreed within 0.05 eV on a centre and 1 point on a share nine times in ten, but another choice of orbitals often changes a share by 10 to 60% of itself, and typically moves a centre by 0.1 eV, or by 0.3 for an early metal's d and 0.7 for a metal's p."}, "notes": ["Our DFT code projects the states on free atoms' orbitals, made orthogonal by Löwdin's method, and our own script averages over energy, so counts and shares are approximate.", "A shell's centre is the mean energy of the middle 80% of its filled states, over all its element's atoms, and its marks are the means around their 10% and 90% points. Its count includes its share of the bonds, so a formally empty shell has one too.", "Energies are from the valence-band top, and states are counted down to −12 eV, or −17 for Cs 5p, B 2p and Cl 3p. A shell may have gaps between its marks, so its centre is a mean and needn't be a level. Weight in a distant band can pull a mark far out, and the centre too.", "The shares of the highest filled and the lowest empty state are means over any states that are degenerate with them. Those within 0.3 eV can differ, since a flatter band nearby can outweigh that state.", "The empty d shell of Cs isn't projected on, so the other atoms' shares take in part of that weight.", "These states are calculated without spin–orbit coupling, which would split Cs 5p.", "The remaining notes are on the crystal's structure and ground state.", "r²SCAN+rVV10 puts Cu's and Ag's filled d levels too high, so such a compound's gap is typically 1 to 2 eV too narrow, and can close."], "caution": "Some of these results are doubtful; see the notes after them.", "structure": {"cell": {"a": 6.061, "c": 8.968}, "sites": [["Cs", "1a", 0, 0, 0], ["Ag", "1b", 0, 0, 0.5], ["B", "2d", "1/3", "2/3", 0.2527], ["Cl", "2d", "1/3", "2/3", 0.0457], ["Cl", "6g", 0.0328, 0.3853, 0.3195]], "relaxed_in": "r²SCAN+rVV10", "starting_structure": "a calculated one from the Alexandria database"}, "values": {"filled_shells": {"Cs 5p": {"electrons_per_atom": 6.0, "centre_eV": -6.45, "lower_mark_eV": -6.6, "upper_mark_eV": -5.7}, "Ag 4d": {"electrons_per_atom": 9.9, "centre_eV": -1.5, "lower_mark_eV": -2.8, "upper_mark_eV": -0.2}, "B 2p": {"electrons_per_atom": 2.1, "centre_eV": null, "lower_mark_eV": null, "upper_mark_eV": -4.2}, "Cl 3p": {"electrons_per_atom": 5.3, "centre_eV": -2.49, "lower_mark_eV": -5.4, "upper_mark_eV": -0.8}}, "shares_within_0.3_eV_of_the_valence_band_top_percent": {"Cl 3p": 52, "Ag 4d": 46, "B 2p": 1, "the rest": 2}, "shares_within_0.3_eV_of_the_conduction_band_bottom_percent": {"Cl 3p": 13, "B 2p": 11, "the rest": 76}, "shares_of_the_highest_filled_state_percent": {"Cl 3p": 56, "Ag 4d": 43, "the rest": 1}, "shares_of_the_lowest_empty_state_percent": {"Cl 3p": 10, "the rest": 90}}, "ground_state": {"method": "r²SCAN+rVV10", "program": "our DFT code", "energy_above_hull_meV_per_atom": 12, "magnetic_order": "none"}, "notes_on_the_results": {"notes": ["Part of B 2p lies far down, among the s bands, which pull its lower mark down to −14.9 eV, and can pull its centre too, which comes out at −8.21 eV, so neither is given as a value.", "The highest energy at which Cs 5p holds most of the states is −6.27 eV, and the next band begins 1.20 eV above that.", "The rest of the states lies in shells that aren't named, such as most elements' outer s, or in no orbital, as between the atoms. At the conduction-band bottom it is so large that the named shells are a poor description. Most metals' empty p shells aren't projected on, so their neighbours' counts and shares take in part of that weight."]}, "run_times": {"this_property": ["Our DFT code, r²SCAN+rVV10 single point with density of states (12 atoms, 75 k-points, 847-point k-mesh for the density of states): 23 s on 16 vCPUs (Intel Xeon)."]}}